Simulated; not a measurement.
{"fragment": "Ir(CH2CHCCH2)Cp", "formula": "IrC9H10", "abbreviations": {"Cp": "cyclopentadienyl, C5H5"}, "face": "Ir(111)", "about": "Part of a network of reactions for the thermal atomic layer deposition of Ir on itself. The slab was cut from the crystal at rev-vdW-DF2's lattice (a = 3.859 Å), and is 11.1 Å thick, with its lowest 67% of atoms held. In rev-vdW-DF2's tests of this slab with Cl, CO and an adatom, a finer k-mesh than the energies' moved an energy of adsorption by up to 0.02 eV (1.0%), a wider cell (where the site was the same) by 0.05 eV (2.3%), and more held layers by 0.06 eV (2.9%), where the percentages are of those energies' mean size.", "method": "Plane-wave PAW DFT. rev-vdW-DF2 made the structures and vibrations, from starts that learned potentials proposed, and r²SCAN+rVV10, optB88-vdW and RPBE are single points on those structures. optB88-vdW is close kin to rev-vdW-DF2, so their agreement shows little, and RPBE has no dispersion, so it binds large fragments too weakly. A star marks what is adsorbed. Each fragment is alone in its cell on a clean face, where a film that grows is crowded and rough. Energies are electronic, with no zero-point energy unless they say so. The slab is Ir150, with its lowest 100 atoms held, in a cell of 1.61 nm² by 30 Å, with a dipole correction. Its k-mesh is 2×2 shifted for structures and 3×3 shifted for energies, which are extrapolated from a Gaussian smearing of 0.2 eV. Each energy had a search for lower electronic states. rev-vdW-DF2's also tested for a magnet, and the other methods have spin only where it found one. Free molecules and solids were relaxed in rev-vdW-DF2 too, in cells and meshes of their own, and each method has one cutoff for them and the slab. Atoms count as bonded within 1.22 times the sum of their covalent radii plus 0.1 Å, and hollows of different stacking aren't told apart. Wavenumbers are with the slab held still, so by the reduced mass the stretch of a bond to one of its atoms is too low, by up to about half where that atom is much the lighter.", "search": "The learned potential PET-MAD relaxed 112 starts, which were made by docking it at random sites. It then tried 96 changes to the lowest. Another learned potential relaxed 144 more starts. DFT relaxed 4 of the proposed structures.", "known_errors": ["Against 9 binding energies of H, O and small molecules on Ru, Rh and Ir, derived from measurements, the mean absolute error was 0.33 eV (29% of the mean size) in rev-vdW-DF2, 0.49 (43%) in r²SCAN+rVV10, 0.33 (29%) in optB88-vdW and 0.29 (25%) in RPBE. In rev-vdW-DF2, all of them were too strong. RPBE's error is mostly that of NH₃ and two alkanes, which it binds too weakly or not at all. In rev-vdW-DF2, 7 differences between them of over 0.2 eV (0.61 on average) were 25% off, and 100% had the right sign. So rev-vdW-DF2 missed our pass mark (0.2 eV and 25%, with differences under 50% off and 85% right in sign). Trends between faces are barely tested. No measured case had a halogen, a precursor or a large ligand, or was on Mo or a compound.", "In all 26 whole reactions that were checked against tabulated enthalpies (of metal halides, carbonyls and RuO₄), all four methods put the way from the gaseous precursor to the film too far uphill, by a mean 1.6 to 1.9 eV a molecule (47% to 57% of the mean size). Their spread doesn't show this error, and how it's shared among the steps is unknown.", "A random 75 early fragments were searched again, about three times as hard and from another seed. In rev-vdW-DF2 that found a state over 0.1 eV lower (3% of a mean formation energy) in 6 of them, by at most 0.8 eV. The larger ones among them had had about 50 to 65 starts on PET-MAD, where later ones have 112."], "first_starts_that_became_something_else_on_PET-MAD": {"Ir(cyclo[CCHCHCHCH])(CH2CHCCH2)* + H*": 8, "IrH(cyclo[CCHCHCHCH])(CH2CHCCH2)*": 2, "Ir(CCHCHCHC)(CH2CCCH2)* + 3 H*": 1, "Ir(CH2CCCH2)(Cp)* + H*": 1, "others": 1}, "formation_energy_eV": {"reaction": "Ir(solid) + 9 CH4(g) → Ir(CH2CHCCH2)(Cp)* + 13 H2(g)", "rev-vdW-DF2": 7.7, "r²SCAN+rVV10": 8.47, "optB88-vdW": 7.78, "RPBE": 10.72, "range": "3.02 eV, 35% of their mean size (0.77 eV without RPBE)", "signs": "agree"}, "in_rev-vdW-DF2": {"bonded": "Ir to 3 Ir; C to 1 Ir (×4)", "bonds_to_the_slab_Å": {"Ir1–Ir(s)": [2.56, 2.65, 2.76], "C2–Ir(s)": [2.12], "C5–Ir(s)": [2.22], "C6–Ir(s)": [2.21], "C8–Ir(s)": [2.14]}, "own_bonds_Å": {"Ir1–C5": 2.14, "C2–C5": 1.48, "C5–C6": 1.49, "C6–C8": 1.49, "Ir1–C11": 2.26, "Ir1–C13": 2.24, "C11–C13": 1.44, "Ir1–C15": 2.21, "C13–C15": 1.43, "Ir1–C17": 2.21, "C15–C17": 1.44, "Ir1–C19": 2.23, "C11–C19": 1.43, "C17–C19": 1.44}, "bader_charge_e": 0.04, "bader_charges_e": {"Ir1": 0.38, "C2": -0.11, "C5": -0.22, "C6": -0.09, "C8": -0.1, "C11": -0.08, "C13": -0.07, "C15": -0.08, "C17": -0.08, "C19": -0.08}, "work_function_eV": {"clean": 5.75, "with_it": 4.47}, "d_band_centre_of_the_bonded_atoms_when_clean_eV": -2.13, "largest_move_of_a_slab_atom_Å": 0.1, "wavenumbers_cm-1": "42 44 72 87 104 140 168 203 300 311 315 337 373 404 449 501 535 546 553 563 712 748 798 804 805 812 819 840 893 896 900 979 984 987 1021 1033 1038 1041 1051 1095 1109 1139 1240 1289 1326 1331 1387 1393 1397 1411 2938 2953 2962 3025 3063 3135 3137 3144 3153 3159", "poses_and_their_eV_above_it_on_the_structures_mesh": [["Ir to 3 Ir; C to 1 Ir (×4)", 0.0], ["Ir to 3 Ir; C to 1 Ir (×4)", 0.08], ["Ir to 3 Ir; C to 1 Ir (×4)", 0.35]], "structure_Å": "Ir1 0.00 0.00 2.17; C2 -2.61 -1.49 2.14; H3 -3.18 -2.31 2.60; H4 -2.88 -0.52 2.56; C5 -1.18 -1.77 1.94; C6 -0.81 -3.20 2.10; H7 -1.48 -3.77 2.76; C8 0.63 -3.60 2.14; H9 1.30 -2.84 2.57; H10 0.78 -4.57 2.63; C11 1.39 -0.18 3.94; H12 2.22 -0.89 3.99; C13 1.46 1.15 3.42; H14 2.34 1.63 3.00; C15 0.16 1.74 3.52; H16 -0.12 2.74 3.19; C17 -0.73 0.77 4.11; H18 -1.78 0.92 4.34; C19 0.04 -0.42 4.36; H20 -0.34 -1.34 4.78; Ir(s) -0.15 -1.37 0.01; Ir(s) -1.50 0.99 0.08; Ir(s) 1.22 0.96 0.03; Ir(s) -2.93 -1.41 0.05; Ir(s) -1.50 -3.80 0.09; Ir(s) 1.22 -3.79 0.09"}, "run_times": ["a search for a fragment's poses with the learned potential PET-MAD (170 atoms): 2,000 s on 16 vCPUs (Intel Xeon).", "relaxations with a learned potential, and not DFT (170 atoms): 32 s on one shared H100.", "rev-vdW-DF2 relaxation of a slab, 5 runs (150 to 170 atoms): 177 to 1,769 s each on 16 vCPUs (AMD EPYC).", "a run of the DFT code that needed more memory, 2 runs (150 to 170 atoms): 260 to 488 s each on 16 vCPUs (AMD EPYC, Intel Xeon).", "rev-vdW-DF2 single point on a slab, with a search for lower electronic states, 2 runs (150 to 170 atoms): 777 to 962 s each on 32 vCPUs (AMD EPYC).", "r²SCAN+rVV10 single point on a slab, with a search for lower electronic states, 2 runs (150 to 170 atoms): 475 to 602 s each on 16 vCPUs (AMD EPYC).", "optB88-vdW single point on a slab, with a search for lower electronic states, 2 runs (150 to 170 atoms): 189 to 218 s each on 16 vCPUs (AMD EPYC).", "RPBE single point on a slab, with a search for lower electronic states, 2 runs (150 to 170 atoms): 123 to 574 s each on 16 vCPUs (AMD EPYC, Intel Xeon).", "rev-vdW-DF2 single point on a slab, with a search for lower electronic states (150 atoms): 111 s on 16 vCPUs (AMD EPYC).", "rev-vdW-DF2 force constants of an adsorbate by finite differences in the DFT code, 4 runs (170 atoms): 1,499 to 1,953 s each on 16 vCPUs (AMD EPYC)."]}